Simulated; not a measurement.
{"formula": "Si2As2O7", "space_group": "P-1", "property": "electric field gradients and quadrupole couplings", "method": {"name": "r²SCAN+rVV10", "program": "dft", "known_error": "In our tests on 74 crystals, 83 quadrupole couplings of various elements lay typically 10% from the measured ones, and within 25% four times in five, though small ones can be far off."}, "notes": ["The gradients are for atoms at rest. Vzz is the tensor's principal value of largest size. A coupling is the size of eQVzz/h, for the isotope's tabulated quadrupole moment Q (Stone, IAEA, INDC(NDS)-0833, 2021). A site's number counts its element's sites in the structure's order.", "The remaining notes are on the crystal's structure and ground state.", "The gap in r²SCAN+rVV10 is typically 20 to 30% too narrow, by our tests."], "caution": "The crystal's structure or ground state is in some doubt; see the notes after the results.", "structure": {"cell": {"a": 7.09, "b": 7.021, "c": 12.782, "alpha": 90.12, "beta": 98.9, "gamma": 92.16}, "sites": [["Si", "2i", -0.018, 0.2951, 0.1278], ["Si", "2i", 0.2431, 0.8419, 0.6168], ["Si", "2i", 0.3637, 0.7145, 0.4023], ["Si", "2i", 0.4082, 0.8251, 0.1886], ["As", "2i", -0.0056, 0.7515, 0.1119], ["As", "2i", 0.1945, 0.2832, 0.3657], ["As", "2i", 0.2402, 0.3091, 0.6655], ["As", "2i", 0.4401, 0.7531, 0.8479], ["O", "2i", -0.0473, 0.2868, 0.3903], ["O", "2i", 0.089, 0.4881, 0.8819], ["O", "2i", 0.0706, 0.2217, 0.0257], ["O", "2i", 0.2064, 0.8352, 0.8567], ["O", "2i", 0.1998, 0.0611, 0.64], ["O", "2i", 0.1532, 0.2647, 0.2254], ["O", "2i", 0.2135, 0.5377, 0.371], ["O", "2i", 0.2421, 0.7011, 0.1127], ["O", "2i", 0.3213, 0.8281, 0.5048], ["O", "2i", 0.3401, 0.8632, 0.3033], ["O", "2i", 0.4073, 0.7534, 0.7053], ["O", "2i", 0.4, 0.2988, 0.7883], ["O", "2i", 0.4158, 0.3552, 0.5804], ["O", "2i", 0.5545, -0.0204, 0.8716]], "relaxed_in": "r²SCAN+rVV10", "starting_structure": "a calculated one from the Materials Project"}, "values": {"sites": {"Si1": {"Vzz_1e21_V_per_m2": 0.64, "asymmetry": 0.49}, "Si2": {"Vzz_1e21_V_per_m2": -0.49, "asymmetry": 0.24}, "Si3": {"Vzz_1e21_V_per_m2": 1.13, "asymmetry": 0.31}, "Si4": {"Vzz_1e21_V_per_m2": 1.87, "asymmetry": 0.07}, "As1": {"Vzz_1e21_V_per_m2": -29.1, "asymmetry": 0.07, "Vzz_axis": "at 58° to its shortest bond (to O)", "isotope": "75As", "quadrupole_coupling_size_MHz": 219, "highest_NQR_line_MHz": 110}, "As2": {"Vzz_1e21_V_per_m2": -27.5, "asymmetry": 0.1, "Vzz_axis": "at 58° to its shortest bond (to O)", "isotope": "75As", "quadrupole_coupling_size_MHz": 207, "highest_NQR_line_MHz": 104}, "As3": {"Vzz_1e21_V_per_m2": -30.0, "asymmetry": 0.03, "Vzz_axis": "at 65° to its shortest bond (to O)", "isotope": "75As", "quadrupole_coupling_size_MHz": 226, "highest_NQR_line_MHz": 113}, "As4": {"Vzz_1e21_V_per_m2": -29.4, "asymmetry": 0.16, "Vzz_axis": "at 60° to its shortest bond (to O)", "isotope": "75As", "quadrupole_coupling_size_MHz": 221, "highest_NQR_line_MHz": 111}, "O1": {"Vzz_1e21_V_per_m2": 11.1, "asymmetry": 0.24, "isotope": "17O", "quadrupole_coupling_size_MHz": 6.85, "highest_NQR_line_MHz": 2.03}, "O2": {"Vzz_1e21_V_per_m2": 11.2, "asymmetry": 0.19, "isotope": "17O", "quadrupole_coupling_size_MHz": 6.92, "highest_NQR_line_MHz": 2.06}, "O3": {"Vzz_1e21_V_per_m2": 11.0, "asymmetry": 0.29, "isotope": "17O", "quadrupole_coupling_size_MHz": 6.81, "highest_NQR_line_MHz": 2.01}, "O4": {"Vzz_1e21_V_per_m2": 10.2, "asymmetry": 0.37, "isotope": "17O", "quadrupole_coupling_size_MHz": 6.31, "highest_NQR_line_MHz": 1.84}, "O5": {"Vzz_1e21_V_per_m2": 11.9, "asymmetry": 0.04, "isotope": "17O", "quadrupole_coupling_size_MHz": 7.36, "highest_NQR_line_MHz": 2.21}, "O6": {"Vzz_1e21_V_per_m2": 10.7, "asymmetry": 0.25, "isotope": "17O", "quadrupole_coupling_size_MHz": 6.64, "highest_NQR_line_MHz": 1.97}, "O7": {"Vzz_1e21_V_per_m2": 11.2, "asymmetry": 0.21, "isotope": "17O", "quadrupole_coupling_size_MHz": 6.91, "highest_NQR_line_MHz": 2.05}, "O8": {"Vzz_1e21_V_per_m2": 9.69, "asymmetry": 0.55, "isotope": "17O", "quadrupole_coupling_size_MHz": 6.0, "highest_NQR_line_MHz": 1.71}, "O9": {"Vzz_1e21_V_per_m2": 9.44, "asymmetry": 0.11, "isotope": "17O", "quadrupole_coupling_size_MHz": 5.85, "highest_NQR_line_MHz": 1.75}, "O10": {"Vzz_1e21_V_per_m2": 7.76, "asymmetry": 0.41, "isotope": "17O", "quadrupole_coupling_size_MHz": 4.8, "highest_NQR_line_MHz": 1.4}, "O11": {"Vzz_1e21_V_per_m2": 10.6, "asymmetry": 0.3, "isotope": "17O", "quadrupole_coupling_size_MHz": 6.54, "highest_NQR_line_MHz": 1.93}, "O12": {"Vzz_1e21_V_per_m2": 10.4, "asymmetry": 0.34, "isotope": "17O", "quadrupole_coupling_size_MHz": 6.43, "highest_NQR_line_MHz": 1.89}, "O13": {"Vzz_1e21_V_per_m2": 10.5, "asymmetry": 0.42, "isotope": "17O", "quadrupole_coupling_size_MHz": 6.52, "highest_NQR_line_MHz": 1.9}, "O14": {"Vzz_1e21_V_per_m2": 11.2, "asymmetry": 0.28, "isotope": "17O", "quadrupole_coupling_size_MHz": 6.92, "highest_NQR_line_MHz": 2.05}}}, "ground_state": {"method": "r²SCAN+rVV10", "program": "dft", "energy_above_hull_meV_per_atom": 56, "magnetic_order": "none"}, "notes_on_the_results": {"notes": ["By Löwdin's projections, As1's p orbital along the axis of Vzz holds 0.98 electrons, and the two across it 0.54 each on average; As3's p orbital along the axis of Vzz holds 0.97 electrons, and the two across it 0.53 each on average; As4's p orbital along the axis of Vzz holds 0.97 electrons, and the two across it 0.52 each on average. These counts move charge from anions to cations, so they compare only between sites with like neighbours, and to about 0.03 electron. In our tests such counts followed large changes of a gradient, but not always those of about 10%.", "The remaining notes are on the crystal's structure and ground state.", "The crystal's relaxation moved far from the starting structure."]}, "run_times": {"this_property": ["r²SCAN+rVV10 single point with electric field gradients (44 atoms, 72 k-points): 53 s on 16 vCPUs (Intel Xeon).", "r²SCAN+rVV10 single point (44 atoms, 72 k-points): 2.0 min on 16 vCPUs (Intel Xeon).", "Together these used 46 vCPU-minutes."]}}